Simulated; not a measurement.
{"formula": "NiMn2Se5", "space_group": "Cmcm", "property": "electric field gradients and quadrupole couplings", "method": {"name": "r²SCAN+rVV10", "program": "our DFT code", "known_error": "In our tests on 74 crystals, none a known magnet or with a U, 83 quadrupole couplings lay typically 10% from the measured ones, but small ones can be far off, and in four salts with nearly degenerate d orbitals Fe's Mössbauer splittings were mostly 1.6 to 3 times too large."}, "notes": ["The gradients are for atoms at rest. Vzz is the tensor's principal value of largest size. A coupling is the size of eQVzz/h, for the isotope's tabulated quadrupole moment Q (Stone, IAEA, INDC(NDS)-0833, 2021). A site's number counts its element's sites in the structure's order.", "The gradient at Ni is less sure than the known error says. In our repeats of gradients over 0.3 × 10²¹ V/m² that passed our other checks, our DFT code's and VASP's sizes differed by over a quarter at 17 of 48 sites of Ni and 12 of 44 of Ir, against 4% of all others.", "The gradients are those of the magnetic state, whose order, uneven filling of the orbitals or slight distortion can give a site a gradient or an asymmetry that the structure's symmetry forbids. Where it makes a site's atoms differ, the largest is given. An NQR line leaves out the hyperfine field of that order, which would split it.", "The remaining notes are on the crystal's structure and ground state.", "Without a U, r²SCAN+rVV10 can turn an insulating sulfide or selenide with moments into a metal, as r²SCAN did GaV₄S₈ in our tests, though most such metals had no gap in HSE06 either.", "r²SCAN+rVV10 can give a metal moments that are too large, or that the real one lacks, and can choose the wrong order."], "caution": "Some of these results are doubtful; see the notes after them.", "values": {"sites": {"Ni": {"Vzz_1e21_V_per_m2": -4.33, "asymmetry": 0.49, "isotope": "61Ni", "quadrupole_coupling_size_MHz": 17.0, "highest_NQR_line_MHz": 8.81}, "Mn": {"Vzz_1e21_V_per_m2": 1.4, "asymmetry": 0.32, "Vzz_axis": "towards a neighbouring Se", "isotope": "55Mn", "quadrupole_coupling_size_MHz": 11.2, "highest_NQR_line_MHz": 3.28}, "Se1": {"Vzz_1e21_V_per_m2": -8.82, "asymmetry": 0.79}, "Se2": {"Vzz_1e21_V_per_m2": -3.04, "asymmetry": 0.29}, "Se3": {"Vzz_1e21_V_per_m2": -5.1, "asymmetry": 1.0}}}, "structure": {"cell": {"a": 3.517, "b": 12.246, "c": 15.463}, "sites": [["Ni", "4c", 0, 0.195, 0.25], ["Mn", "8f", 0, 0.2822, 0.5996], ["Se", "4c", 0, 0.8174, 0.25], ["Se", "8f", 0, 0.083, 0.1341], ["Se", "8f", 0, 0.3486, 0.0526]], "relaxed_in": "r²SCAN+rVV10", "starting_structure": "a calculated one from the Open Quantum Materials Database"}, "ground_state": {"method": "r²SCAN+rVV10", "program": "our DFT code", "energy_above_hull_meV_per_atom": 85, "magnetic_order": "antiferromagnetic", "kind_of_order_is_decided_in_this_method": false}, "notes_on_the_results": {"notes": ["By Löwdin's projections, Mn's d orbitals hold 5.49 electrons, and dxy + dx²−y² − (dxz + dyz)/2 − dz² is −0.03, with z along the axis of Vzz. These counts move charge from anions to cations, so they compare only between sites with like neighbours, and to about 0.03 electron. A positive imbalance makes Vzz more positive, but uneven p orbitals, which aren't counted, often outweigh it.", "At Ni, Se1, Se2 and Se3, a coarser mesh of k-points may change the gradient by up to a quarter, or by 0.04 × 10²¹ V/m² where it is small.", "Where the asymmetry is near 1, Vzz's sign and axis say little.", "The remaining notes are on the crystal's structure and ground state.", "The magnetic order is undecided, since the lowest states are too close to rank with confidence."]}, "run_times": {"this_property": ["Our DFT code, r²SCAN+rVV10 single point with electric field gradients, 2 runs (32 atoms, spin-polarised): 1.9 min (108 k-points) and 3.9 min (180 k-points) on 16 vCPUs (Intel Xeon).", "Our DFT code, r²SCAN+rVV10 single point (32 atoms, 162 k-points, spin-polarised): 3.9 min on 16 vCPUs (Intel Xeon).", "Together these used 2.6 vCPU-hours."]}}